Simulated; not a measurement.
{"formula": "Ni5Pd", "space_group": "Pmmn", "property": "Bader charges", "method": {"name": "r²SCAN, with Bader's analysis of the density", "program": "our DFT code", "known_error": "In our tests on over 100 crystals, our DFT code's and VASP's mean charges of an element differed by 0.01 e in the median, and by about 0.3 e at most, in perchlorates, where our DFT code's match a calculation with all the electrons."}, "notes": ["A Bader charge is not an oxidation state: in a salt it's usually smaller, and in an alloy it also counts how the atoms share the space.", "Our own script averages the atoms' charges, and gives any maximum of the density on a bond between two like atoms of a non-metal or metalloid to those atoms.", "Electrons between the atoms, as in an electride, count as an atom's unless the density has a maximum there.", "The remaining notes are on the crystal's structure and ground state.", "r²SCAN can give a metal moments that are too large, or that the real one lacks, and can choose the wrong order."], "values": {"mean_charges_e": {"Ni": 0.08, "Pd": -0.39}, "mean_basin_volumes_Å3": {"Ni": 10.7, "Pd": 14.6}}, "structure": {"origin_choice": 2, "cell": {"a": 3.545, "b": 7.578, "c": 5.07}, "sites": [["Ni", "2a", 0.25, 0.25, 0.1237], ["Ni", "4e", 0.25, 0.5776, 0.118], ["Ni", "4e", 0.25, 0.5839, 0.6352], ["Pd", "2a", 0.25, 0.25, 0.6252]], "relaxed_in": "r²SCAN", "starting_structure": "a calculated one from the Alexandria database"}, "ground_state": {"method": "r²SCAN", "program": "our DFT code", "energy_above_hull_meV_per_atom": 36, "magnetic_order": "ferromagnetic"}, "run_times": {"this_property": ["Our DFT code, r²SCAN single point with Bader charges (12 atoms, 660 k-points, spin-polarised): 82 s on 16 vCPUs (AMD EPYC)."]}}